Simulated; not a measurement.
{"formula": "CdMo6S8", "space_group": "R-3", "property": "orbital make-up of the electronic states", "method": {"name": "r²SCAN, with Löwdin's projections of the states", "program": "our DFT code", "known_error": "In our tests on 61 crystals, our DFT code and VASP agreed within 0.05 eV on a centre and 1 point on a share nine times in ten, but another choice of orbitals often changes a share by 10 to 60% of itself, and typically moves a centre by 0.1 eV, or by 0.3 for an early metal's d and 0.7 for a metal's p."}, "notes": ["Our DFT code projects the states on free atoms' orbitals, made orthogonal by Löwdin's method, and our own script averages over energy, so counts and shares are approximate.", "A shell's centre is the mean energy of the middle 80% of its filled states, over all its element's atoms, and its marks are the means around their 10% and 90% points. Its count includes its share of the bonds, so a formally empty shell has one too.", "In our tests against measurement (in arXiv:1505.05245 and arXiv:2007.11150), r²SCAN put the d states of Zn and Cd 1.6 to 3.2 eV too high.", "Energies are from the Fermi level, and states are counted down to −17 eV. A shell may have gaps between its marks, so its centre is a mean and needn't be a level. Weight in a distant band can pull a mark far out, and the centre too.", "Densities of states are of both spins, and are converged to about 5%, except beside narrow peaks and in dips. Those at the Fermi level are averaged over about 0.1 eV, so beside a steep edge they take in its tail.", "The rest of the states lies in shells that aren't named, such as most elements' outer s, or in no orbital, as between the atoms. Most metals' empty p shells aren't projected on, so their neighbours' counts and shares take in part of that weight."], "values": {"filled_shells": {"Cd 4d": {"electrons_per_atom": 10.0, "centre_eV": -9.26, "lower_mark_eV": -9.5, "upper_mark_eV": -9.1}, "Mo 4d": {"electrons_per_atom": 5.2, "centre_eV": -2.74, "lower_mark_eV": -7.2, "upper_mark_eV": -0.4}, "S 3p": {"electrons_per_atom": 4.5, "centre_eV": -3.96, "lower_mark_eV": -5.9, "upper_mark_eV": -1.5}}, "states_at_the_fermi_level_per_eV_per_atom": 0.61, "mean_states_per_eV_per_atom_in_ranges_from_the_fermi_level": {"−1.5 to 0 eV": 0.69, "−0.3 to 0 eV": 0.77, "0 to 0.3 eV": 0.43, "0 to 1.5 eV": 0.16}, "shares_at_the_fermi_level_percent": {"Mo 4d": 67, "S 3p": 28, "the rest": 5}, "states_at_the_fermi_level_per_eV_per_atom_of_its_element": {"Cd 4d": 0.011, "Mo 4d": 1.02, "S 3p": 0.32}}, "structure": {"cell": {"a": 9.42, "c": 10.834}, "sites": [["Cd", "3a", 0, 0, 0], ["Mo", "18f", 0.0145, 0.1718, 0.3962], ["S", "6c", 0, 0, 0.2259], ["S", "18f", 0.0169, 0.3833, 0.2535]], "relaxed_in": "r²SCAN", "starting_structure": "a calculated one from the Materials Project"}, "ground_state": {"method": "r²SCAN", "program": "our DFT code", "energy_above_hull_meV_per_atom": 4, "magnetic_order": "none"}, "notes_on_the_results": {"notes": ["Within 1.5 eV of the Fermi level the density of states, per eV and atom and averaged over about 0.1 eV, is highest (0.94) at −0.35 eV. It stays above half of that from −0.53 to +0.13 eV. Unaveraged, it is under 0.002, as in a gap or a very light band, from about +0.37 to +1.07 eV.", "The remaining notes are on the crystal's structure and ground state.", "The ground state's Fermi level lies about 0.4 eV below a gap of about 0.7 eV, with 2 holes between them for every 15 atoms."]}, "run_times": {"this_property": ["Our DFT code, r²SCAN single point with density of states (15 atoms, 6×6×6 k-mesh, 10×10×10 k-mesh for the density of states): 28 s on 16 vCPUs (AMD EPYC)."]}}